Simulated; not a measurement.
{"formula": "TiGeTe6", "space_group": "C2/m", "property": "Bader charges", "method": {"name": "r²SCAN+rVV10, with Bader's analysis of the density", "program": "our DFT code", "known_error": "In our tests on over 100 crystals, our DFT code's and VASP's mean charges of an element differed by 0.01 e in the median, and by about 0.3 e at most, in perchlorates, where our DFT code's match a calculation with all the electrons."}, "notes": ["Sites are numbered by element in the order of the structure's list, and are given only where an element's atoms differ by 0.05 e or more.", "A Bader charge is not an oxidation state: in a salt it's usually smaller, and in an alloy it also counts how the atoms share the space.", "Our own script averages the atoms' charges, and gives any maximum of the density on a bond between two like atoms of a non-metal or metalloid to those atoms.", "The values leave out spin–orbit coupling."], "caution": "The crystal's structure or ground state is in some doubt; see the notes after the results.", "values": {"mean_charges_e": {"Ti": 1.45, "Ge": 0.25, "Te": -0.28}, "charges_of_unlike_sites_e": {"Te1": 0.04, "Te2": -0.47, "Te3": -0.3, "Te4": -0.15, "Te5": -0.29, "Te6": -0.53}, "mean_basin_volumes_Å3": {"Ti": 10.8, "Ge": 19.1, "Te": 34.7}}, "structure": {"cell": {"a": 14.289, "b": 3.916, "c": 17.631, "beta": 104.96}, "sites": [["Ti", "4i", 0.2357, 0, 0.2598], ["Ge", "4i", 0.2203, 0, 0.4066], ["Te", "4i", 0.0893, 0, 0.1163], ["Te", "4i", 0.1281, 0, 0.6545], ["Te", "4i", 0.1831, 0, 0.8202], ["Te", "4i", 0.3456, 0, 0.9812], ["Te", "4i", 0.3746, 0, 0.5361], ["Te", "4i", 0.4149, 0, 0.7459]], "relaxed_in": "r²SCAN+rVV10", "starting_structure": "a calculated one from the Materials Project"}, "ground_state": {"method": "r²SCAN+rVV10", "program": "our DFT code", "energy_above_hull_meV_per_atom": 0, "magnetic_order": "none"}, "notes_on_the_results": {"notes": ["The remaining notes are on the crystal's structure and ground state.", "In r²SCAN+rVV10, a gap as narrow as this crystal's is often half the real one, or less."]}, "run_times": {"this_property": ["Our DFT code, r²SCAN+rVV10 single point with Bader charges (16 atoms, 90 k-points): 25 s on 16 vCPUs (AMD EPYC)."]}}